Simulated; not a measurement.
{"formula": "Cu2MnSn", "space_group": "Fm-3m", "property": "Bader charges", "method": {"name": "r²SCAN, with Bader's analysis of the density", "program": "our DFT code", "known_error": "In our tests on over 100 crystals, our DFT code's and VASP's mean charges of an element differed by 0.01 e in the median, and by about 0.3 e at most, in perchlorates, where our DFT code's match a calculation with all the electrons."}, "notes": ["A Bader charge is not an oxidation state: in a salt it's usually smaller, and in an alloy it also counts how the atoms share the space.", "Our own script averages the atoms' charges, and gives any maximum of the density on a bond between two like atoms of a non-metal or metalloid to those atoms.", "Electrons between the atoms, as in an electride, count as an atom's unless the density has a maximum there.", "The values leave out spin–orbit coupling.", "The remaining notes are on the crystal's structure and ground state.", "r²SCAN can give a metal moments that are too large, or that the real one lacks, and can choose the wrong order."], "values": {"mean_charges_e": {"Cu": -0.33, "Mn": 0.67, "Sn": -0.01}, "mean_basin_volumes_Å3": {"Cu": 14.0, "Mn": 12.3, "Sn": 19.3}}, "structure": {"cell": {"a": 6.2}, "sites": [["Cu", "8c", 0.25, 0.25, 0.25], ["Mn", "4a", 0, 0, 0], ["Sn", "4b", 0.5, 0.5, 0.5]], "relaxed_in": "r²SCAN", "starting_structure": "a measured one from the Crystallography Open Database"}, "ground_state": {"method": "r²SCAN", "program": "our DFT code", "energy_above_hull_meV_per_atom": 71, "magnetic_order": "ferromagnetic"}, "run_times": {"this_property": ["Our DFT code, r²SCAN single point with Bader charges (4 atoms, 15×15×15 k-mesh, spin-polarised): 30 s on 4 vCPUs (AMD EPYC)."]}}